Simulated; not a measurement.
{"formula": "Co2TiSi", "space_group": "Fm-3m", "property": "relaxed structure and ground state", "method": {"name": "vdW-DF2", "program": "VASP 6.6.1", "in_general": "The crystal is relaxed with density functional theory in VASP, a plane-wave PAW code, using vdW-DF2, a nonlocal van der Waals functional, with spin. DFT starts from a learned potential's guess (PET-MAD or PET-OMat) where that lies near the starting structure, and from the starting structure too where the guess goes far. A few collinear magnetic orders are tried wherever a moment survives, and the relaxation keeps the starting symmetry unless such an order lowers it. All this is at 0 K, for perfectly ordered crystals, without zero-point energy, spin–orbit coupling or a Hubbard U. VASP gives the energies, forces and stresses, and our own optimiser moves the atoms and the cell, with the stress corrected for the finite cutoff.", "caveats": ["This functional's exchange is a GGA's, which makes a magnetic insulator's gap far too narrow, or closes it. In our test rev-vdW-DF2 gave NiCl₂ 1.0 eV, where HSE06 gave 4.2."]}, "notes": ["This functional's exchange is a GGA's, which makes a magnetic insulator's gap far too narrow, or closes it. In our test rev-vdW-DF2 gave NiCl₂ 1.0 eV, where HSE06 gave 4.2."], "structure": {"cell": {"a": 5.856}, "sites": [["Co", "8c", 0.25, 0.25, 0.25], ["Ti", "4a", 0, 0, 0], ["Si", "4b", 0.5, 0.5, 0.5]], "relaxed_in": "vdW-DF2", "starting_structure": "a calculated one from the Materials Project", "before_relaxation": {"space_group": "Fm-3m", "cell": {"a": 5.716}, "sites": [["Co", "8c", 0.25, 0.25, 0.25], ["Ti", "4a", 0, 0, 0], ["Si", "4b", 0.5, 0.5, 0.5]]}}, "values": {"volume_Å3_per_atom": 12.55, "density_g_per_cm3": 6.41, "formation_energy_eV_per_atom": -0.484, "band_gap_eV": 0.0, "magnetic_order": "ferromagnetic", "net_spin_moment_μB_per_formula_unit": 2.0, "largest_atomic_spin_moment_μB": 1.03}, "notes_on_the_results": {"notes": ["Relaxed Co₂TiSi: space group Fm-3m, 4 atoms in the primitive cell, 12.55 Å³ per atom, 6.41 g/cm³", "Neighbours: Co has 4 Ti at 2.54 Å, 4 Si at 2.54 Å and 6 Co at 2.93 Å. Ti has 8 Co at 2.54 Å and 6 Si at 2.93 Å. Si has 8 Co at 2.54 Å and 6 Ti at 2.93 Å.", "Formation energy: −0.484 eV per atom, from ferromagnetic hcp Co (space group P6_3/mmc), hcp Ti (space group P6_3/mmc) and Si (space group Fd-3m).", "Magnetism: ferromagnetic, with a net moment of 2.00 μB per formula unit (μ₀M = 0.464 T). The moments within atomic spheres, whose radii are about 0.4 of each atom's shortest bond and so grow with it, are Co 1.03 μB.", "This is the lowest state found from eight collinear starts. On the structure relaxed from parallel spins, rougher runs with fewer k-points give the states these energies in meV per Co, by the share of Co–Co pairs that are opposed: parallel, 0; 1/6 at 2.93 Å, +46; half at 2.93 Å (0.7 μB on Co), +73; 1/3 at 2.93 Å (0.8 μB on Co), +83. With each relaxed and with the full k-points, the best other state of short period lies 64 meV per Co higher. An order that turns over less often, as with two layers up and two down, or unevenly, as with one spin in four, lies closer to parallel spins, at +46 meV per Co in the rougher runs, but isn't counted as the best other state. The list leaves out further states, from +92 up.", "Band gap (vdW-DF2): none, so it is a metal. Its electrons could fill whole bands, but these overlap the next by at least 0.71 eV. The density of states at the Fermi level, averaged over about 0.1 eV, is 0.27 per eV per atom. Its spin polarisation is 100%, in favour of the majority spin. It is a half-metal: the minority spin has a gap of 0.77 eV, with the Fermi level 0.53 eV above the gap's lower edge."]}, "run_times": {"this_calculation": ["VASP, vdW-DF2 single point, 9 runs: from 24 s (4 atoms, 8×8×8 k-mesh, light settings) to 13 min (8 atoms, 490 k-points, spin-polarised) on 16 vCPUs, summing to 22 min.", "VASP, vdW-DF2 single point (16 atoms, 128 k-points, spin-polarised, light settings): 3.6 min on 32 vCPUs (AMD EPYC).", "The learned potential PET-OMat, finite-difference Hessian to precondition DFT's relaxation, 8 runs: from 7 s (4 atoms) to 10 s (8 atoms) on 4 vCPUs, summing to 69 s.", "VASP, vdW-DF2 relaxation, 9 runs: from 93 s (4 atoms, 7×7×7 k-mesh, 3 steps) to 53 min (8 atoms, 245 k-points, spin-polarised, 6 steps) on 16 vCPUs, summing to 2.4 h.", "VASP, vdW-DF2 single point with band energies (4 atoms, 13×13×13 k-mesh, bands at 107 k-points, spin-polarised): 99 s on 16 vCPUs (AMD EPYC).", "Together these used 47 vCPU-hours."]}}